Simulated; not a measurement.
{"formula": "Zr4FeCo3", "space_group": "I4/mmm", "property": "Bader charges", "method": {"name": "r²SCAN, with Bader's analysis of the density", "program": "our DFT code", "known_error": "In our tests on over 100 crystals, our DFT code's and VASP's mean charges of an element differed by 0.01 e in the median, and by about 0.3 e at most, in perchlorates, where our DFT code's match a calculation with all the electrons."}, "notes": ["A Bader charge is not an oxidation state: in a salt it's usually smaller, and in an alloy it also counts how the atoms share the space.", "Our own script averages the atoms' charges, and gives any maximum of the density on a bond between two like atoms of a non-metal or metalloid to those atoms.", "Electrons between the atoms, as in an electride, count as an atom's unless the density has a maximum there.", "The remaining notes are on the crystal's structure and ground state.", "r²SCAN puts the magnetic metals Cr, Fe and Co too low in energy beside many of their compounds, so one that has been made can seem unstable, most of all where that element is among its competing phases.", "r²SCAN can give a metal moments that are too large, or that the real one lacks, and can choose the wrong order."], "structure": {"cell": {"a": 4.533, "c": 12.812}, "sites": [["Zr", "8g", 0, 0.5, 0.1243], ["Fe", "2a", 0, 0, 0], ["Co", "2b", 0, 0, 0.5], ["Co", "4e", 0, 0, 0.2509]], "relaxed_in": "r²SCAN", "starting_structure": "a calculated one from the Alexandria database"}, "values": {"mean_charges_e": {"Zr": 1.33, "Fe": -1.34, "Co": -1.33}, "mean_basin_volumes_Å3": {"Zr": 14.4, "Fe": 18.6, "Co": 18.5}}, "ground_state": {"method": "r²SCAN", "program": "our DFT code", "energy_above_hull_meV_per_atom": 21, "magnetic_order": "ferromagnetic"}, "run_times": {"this_property": ["Our DFT code, r²SCAN single point with Bader charges (8 atoms, 800 k-points, spin-polarised): 76 s on 4 vCPUs (AMD EPYC)."]}}